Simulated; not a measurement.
{"formula": "C", "space_group": "R-3m", "property": "surface energy and work function", "of": {"face": "(0 0 0 1)", "termination": "C, with C at 3.34 Å beneath it as cut"}, "method": {"name": "r²SCAN+rVV10 on a slab", "program": "dft", "known_error": "In our r²SCAN tests, work functions were 0.2 eV too low on average and up to 0.7 (37 faces of 16 crystals), and five elements' mean surface energies within 21% of measurement; compounds' are untested."}, "notes": ["The surface stress is rough: in our test on one face of a metal, it went from 0.8 to 1.9 N/m with the mesh and the thickness.", "Layers, chains or molecules can stay where the learned potential left them, with forces under the limit, so the outer atoms' moves are unsure.", "The cut breaks no bond between nearest neighbours.", "The slab is bare and stoichiometric. A learned potential (PET-OMat) chose its cut and starting positions, from which r²SCAN+rVV10 relaxed it. A reconstruction may have been missed, and no other thickness was tried."], "caution": "The crystal's structure or ground state is in some doubt; see the notes after the results.", "structure": {"cell": {"a": 2.455, "c": 20.623}, "sites": [["C", "6c", 0, 0, 0.0811], ["C", "6c", 0, 0, 0.2523]], "relaxed_in": "r²SCAN+rVV10", "starting_structure": "a calculated one from the Materials Project", "slab": {"atoms": 8, "thickness_A": 13.7, "surface_cell": {"a": 2.46, "b": 2.46, "gamma": 120.0}}}, "values": {"surface_energy_J_per_m2": 0.17, "cleavage_energy_meV_per_A2": 21.4, "work_function_eV": 4.32, "tensile_surface_stress_averaged_over_directions_N_per_m": 0.0, "outer_atoms_move_out_from_slab_middle_A": {"C": 0.0}}, "measured": ["Measured on C (graphite, P63/mmc): surface energy 0.11 J/m² ((0001) face, basal plane, approximate).", "Measured on C (graphite): work function 4.47 eV ((0001) face, highly oriented pyrolytic graphite, tape-cleaved reference, UPS)."], "ground_state": {"method": "r²SCAN+rVV10", "program": "dft", "energy_above_hull_meV_per_atom": 6, "magnetic_order": "none"}, "notes_on_the_results": {"notes": ["Another cut of this face gives 0.2 J/m².", "The remaining notes are on the crystal's structure and ground state.", "The crystal's relaxation moved far from the starting structure.", "Another structure of this formula, a measured one (COD 1200018) in space group R-3m too but with its atoms arranged differently, lies 6 meV per atom below the crystal.", "The ground state's bands, in r²SCAN+rVV10, touch or overlap only slightly, and that functional can close a real gap."]}, "run_times": {"this_property": ["The learned potential PET-OMat, screening and relaxations of candidate slabs (at most 128 atoms, 12 faces): 3.3 min on 16 vCPUs (Intel Xeon).", "r²SCAN+rVV10 relaxation in a fixed cell, 2 runs (8 atoms, 225 k-points, cell with vacuum): 12 s (2 steps) and 16 s (3 steps) on 4 vCPUs (Intel Xeon).", "r²SCAN+rVV10 single point, 3 runs: from 8 s (8 atoms, 484 k-points, cell with vacuum) to 18 s (4 atoms, 4,840 k-points) on 4 vCPUs (Intel Xeon), summing to 34 s.", "r²SCAN+rVV10 single point with band energies, 2 runs (8 atoms, 484 k-points, bands at 32 k-points, cell with vacuum): 5 to 10 s each on 4 vCPUs.", "Together these used 58 vCPU-minutes.", "These runs were for 2 cuts of its faces together."]}}